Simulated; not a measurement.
{"material": "amorphous Al₀.₆Ba₀.₄O₁.₃ on Si", "family": "amorphous insulators on silicon, germanium and other cubic channels", "design": {"channel": "Si", "host": "Al", "guest": "Ba", "share": 0.4, "nitrogen": 0}, "what": "one cell of amorphous Al₀.₆Ba₀.₄O₁.₃", "formula": "Al28Ba19O61", "method": "Quenched from the melt with the learned potential PET-MAD, which also gave the vibrations, and relaxed with its cell in r²SCAN (our DFT code). The gap with vibrations is from one snapshot, so its difference from the gap at rest is noisy. A gap is at Γ. It passes over one filled level for every 20 anions, and up to as many empty ones that are spread over fewer than ten atoms. Our DFT code is version 0.2.0, and VASP is version 6.6.1, in our patched build r10. PET-MAD gives forces in two ways, as the gradient of its energy and by a quicker direct prediction, which needn't agree with it. This cell was quenched with the gradient, and the glasses in the method's own check against measurements with the direct forces. The optical permittivity is from r²SCAN in VASP.", "check_against_measurements": {"summary": "This method failed its check, against internal photoemission from one group on 12 channels and photoemission from seven groups on silicon. Between channels, a change in the insulator's conduction edge over the channel's valence edge was 0.68 eV off (root mean square), where 0.5 was allowed and predicting no change gives 0.70. A change of insulator was 0.69 eV off for electrons, against 0.64, and 0.87 for holes, against 0.92. Without silica, both were about twice as far off as predicting no change. Against internal photoemission, the conduction edges of insulators other than silica lay 0.5 eV too low on silicon, on average, and 0.5 eV too high on germanium. Barriers for holes were 0.7 eV too high on average, and Al₂O₃'s and HfO₂'s on silicon 0.9 to 2.3 eV too high. Nine of the alloy channels weren't compared, SiGe among them. The channel's gap, which the barrier for electrons subtracts, is unchecked, as are the density, the permittivity and the bonds.", "properties": {}}, "caveats": ["By our own rule, a cell is partly crystallised if its cations' strongest Bragg peak is over half a perfect crystal's. Glassy ones have 0.15 to 0.4 of it, and some lie between.", "The hybrid's gaps of these glasses can miss those of real films by about 2 eV either way. Silica's is 9.9 eV against a measured 8.9 (Afanas'ev and Stesmans, 2000)."], "quench_ps": 13.8, "partly_crystallised": false, "density_g_cm3": 3.975, "optical_permittivity_zz": 2.826, "gap_ev": {"r2scan": 3.655, "hse06": 4.601, "dielectric_dependent_pbe0": 6.256, "dielectric_dependent_pbe0_with_vibrations": 6.07}, "cations": {"Al": {"anions_around": 4.071, "median_bond_angstrom": 1.766}, "Ba": {"anions_around": 5.789, "median_bond_angstrom": 2.732}}, "largest_force_left_ev_angstrom": 0.029, "structure_from_learned_potential": {"lattice_angstrom": [[12.206, 0.0, 0.0], [0.0, 12.206, 0.0], [0.0, 0.0, 12.206]], "sites_fractional": [["O", 0.1086, 0.8365, 0.8087], ["O", 0.8243, 0.1592, 0.1855], ["Al", 0.3982, 0.8353, 0.5764], ["O", 0.4118, 0.1674, 0.932], ["O", 0.6811, 0.8256, 0.062], ["Ba", 0.513, 0.7534, 0.8851], ["O", 0.2017, 0.2616, 0.8893], ["Ba", 0.9029, 0.4486, 0.4441], ["O", 0.3419, 0.0709, 0.2223], ["Al", 0.6147, 0.9581, 0.0579], ["O", 0.9846, 0.3719, 0.8696], ["Al", 0.9955, 0.5877, 0.6578], ["O", 0.498, 0.6838, 0.1027], ["Ba", 0.8563, 0.562, 0.012], ["O", 0.9291, 0.4576, 0.6579], ["Ba", 0.1143, 0.8494, 0.5091], ["O", 0.8155, 0.2741, 0.7557], ["Ba", 0.5941, 0.4669, 0.251], ["Ba", 0.7846, 0.8786, 0.324], ["O", 0.2491, 0.5703, 0.3482], ["O", 0.1479, 0.9655, 0.3337], ["O", 0.8897, 0.684, 0.644], ["Ba", 0.0318, 0.225, 0.0214], ["Al", 0.6463, 0.8256, 0.6156], ["Al", 0.6821, 0.1388, 0.2194], ["Al", 0.3617, 0.5998, 0.4374], ["O", 0.8633, 0.1215, 0.5951], ["O", 0.8995, 0.765, 0.8733], ["Ba", 0.4283, 0.3226, 0.5827], ["O", 0.4705, 0.8439, 0.4405], ["Al", 0.6334, 0.7175, 0.1458], ["Al", 0.6848, 0.2813, 0.4123], ["Ba", 0.4124, 0.8735, 0.2249], ["Al", 0.1145, 0.3289, 0.3018], ["Al", 0.8739, 0.4039, 0.7846], ["O", 0.9754, 0.3132, 0.2701], ["O", 0.4756, 0.5643, 0.6999], ["O", 0.9305, 0.9346, 0.4722], ["O", 0.4899, 0.6058, 0.3858], ["Al", 0.0355, 0.7223, 0.8669], ["O", 0.0568, 0.6112, 0.7832], ["O", 0.0751, 0.6819, 0.9977], ["Al", 0.1751, 0.5141, 0.473], ["Al", 0.407, 0.5805, 0.0715], ["O", 0.609, 0.2446, 0.1542], ["O", 0.1865, 0.8375, 0.146], ["O", 0.9502, 0.9027, 0.2029], ["Al", 0.0344, 0.9608, 0.772], ["Al", 0.7579, 0.2155, 0.6369], ["O", 0.1104, 0.3982, 0.4286], ["Al", 0.197, 0.7321, 0.0522], ["O", 0.1694, 0.2019, 0.3315], ["O", 0.2775, 0.532, 0.7591], ["Al", 0.8457, 0.3032, 0.2047], ["O", 0.4172, 0.3494, 0.7963], ["O", 0.2837, 0.778, 0.9466], ["O", 0.516, 0.8717, 0.6558], ["O", 0.7038, 0.776, 0.7385], ["Ba", 0.7002, 0.2636, 0.9555], ["Al", 0.2565, 0.8246, 0.8146], ["O", 0.6313, 0.0063, 0.1942], ["Ba", 0.9573, 0.1102, 0.3636], ["O", 0.427, 0.5435, 0.9376], ["O", 0.2657, 0.6161, 0.1096], ["Ba", 0.869, 0.9393, 0.007], ["O", 0.0808, 0.5976, 0.5388], ["Al", 0.089, 0.9255, 0.2041], ["Al", 0.8539, 0.9793, 0.5839], ["O", 0.3358, 0.7055, 0.5306], ["Ba", 0.691, 0.5549, 0.6574], ["Ba", 0.1591, 0.4773, 0.9131], ["O", 0.77, 0.487, 0.8373], ["O", 0.3077, 0.5055, 0.5373], ["Al", 0.4074, 0.4898, 0.8076], ["O", 0.7586, 0.3174, 0.5312], ["Al", 0.2652, 0.0302, 0.6819], ["Al", 0.3379, 0.6174, 0.6588], ["O", 0.6221, 0.1665, 0.6498], ["Al", 0.2639, 0.5115, 0.214], ["O", 0.0081, 0.0537, 0.8758], ["Al", 0.5574, 0.7318, 0.4085], ["O", 0.8455, 0.36, 0.0759], ["O", 0.1195, 0.0202, 0.6707], ["O", 0.7172, 0.6046, 0.15], ["O", 0.6128, 0.7662, 0.2813], ["Al", 0.2086, 0.0826, 0.2677], ["O", 0.3318, 0.7539, 0.7178], ["O", 0.6848, 0.0429, 0.964], ["Ba", 0.4077, 0.2486, 0.1313], ["O", 0.4813, 0.9294, 0.0148], ["O", 0.3134, 0.9524, 0.5706], ["O", 0.3179, 0.1639, 0.703], ["O", 0.7629, 0.3565, 0.3122], ["Ba", 0.28, 0.0117, 0.0027], ["O", 0.1189, 0.0613, 0.1495], ["O", 0.7187, 0.9355, 0.5591], ["Al", 0.8472, 0.7809, 0.7402], ["O", 0.3969, 0.4721, 0.169], ["O", 0.6492, 0.7198, 0.517], ["Al", 0.3323, 0.237, 0.8347], ["O", 0.6936, 0.1431, 0.3668], ["O", 0.9101, 0.9121, 0.7047], ["O", 0.3034, 0.9591, 0.8015], ["Ba", 0.0412, 0.2214, 0.7202], ["O", 0.5492, 0.3224, 0.4193], ["Ba", 0.5452, 0.0519, 0.4877], ["Ba", 0.5339, 0.0465, 0.8083], ["O", 0.1785, 0.4009, 0.1953]]}, "structure_after_r2scan": {"lattice_angstrom": [[12.203, -0.017, 0.074], [-0.017, 12.309, 0.043], [0.074, 0.043, 12.071]], "sites_fractional": [["O", 0.109, 0.8336, 0.8039], ["O", 0.8247, 0.1608, 0.1809], ["Al", 0.3984, 0.8344, 0.5789], ["O", 0.4088, 0.1675, 0.9326], ["O", 0.6786, 0.8286, 0.0614], ["Ba", 0.5128, 0.7589, 0.8862], ["O", 0.1972, 0.258, 0.8879], ["Ba", 0.9036, 0.4474, 0.4412], ["O", 0.3425, 0.0684, 0.2251], ["Al", 0.6134, 0.9604, 0.0588], ["O", 0.9847, 0.3685, 0.8637], ["Al", 0.9916, 0.5886, 0.6569], ["O", 0.4968, 0.6867, 0.1052], ["Ba", 0.8592, 0.5606, 0.0096], ["O", 0.9202, 0.4624, 0.6552], ["Ba", 0.113, 0.8487, 0.5129], ["O", 0.8152, 0.2716, 0.7549], ["Ba", 0.5955, 0.4663, 0.249], ["Ba", 0.7805, 0.8827, 0.3283], ["O", 0.2499, 0.5679, 0.3471], ["O", 0.1478, 0.9624, 0.3358], ["O", 0.8913, 0.689, 0.6432], ["Ba", 0.028, 0.2186, 0.0212], ["Al", 0.6467, 0.8271, 0.6173], ["Al", 0.6829, 0.1395, 0.218], ["Al", 0.3614, 0.5995, 0.4366], ["O", 0.8628, 0.123, 0.5928], ["O", 0.9001, 0.7643, 0.8746], ["Ba", 0.4392, 0.3278, 0.5868], ["O", 0.4743, 0.843, 0.4422], ["Al", 0.6336, 0.7185, 0.1448], ["Al", 0.6849, 0.2804, 0.411], ["Ba", 0.411, 0.8708, 0.2278], ["Al", 0.1154, 0.326, 0.3023], ["Al", 0.872, 0.401, 0.7825], ["O", 0.9769, 0.3102, 0.2689], ["O", 0.4741, 0.5624, 0.6949], ["O", 0.9308, 0.9358, 0.4733], ["O", 0.4921, 0.605, 0.3885], ["Al", 0.0357, 0.7203, 0.8661], ["O", 0.0508, 0.6073, 0.7848], ["O", 0.0764, 0.6803, 0.9976], ["Al", 0.1747, 0.5121, 0.4731], ["Al", 0.4094, 0.5822, 0.0715], ["O", 0.6094, 0.2449, 0.1537], ["O", 0.1849, 0.8354, 0.1463], ["O", 0.9491, 0.9038, 0.2052], ["Al", 0.0363, 0.9597, 0.7719], ["Al", 0.7573, 0.2159, 0.6352], ["O", 0.111, 0.3966, 0.4287], ["Al", 0.1974, 0.7306, 0.0522], ["O", 0.1671, 0.1986, 0.3326], ["O", 0.2772, 0.5407, 0.766], ["Al", 0.8478, 0.3031, 0.2032], ["O", 0.4087, 0.3536, 0.8002], ["O", 0.2841, 0.7791, 0.9456], ["O", 0.5163, 0.8715, 0.6587], ["O", 0.7046, 0.7772, 0.7409], ["Ba", 0.7019, 0.2678, 0.955], ["Al", 0.257, 0.8251, 0.8125], ["O", 0.6317, 0.0077, 0.1961], ["Ba", 0.9564, 0.1072, 0.3592], ["O", 0.4374, 0.5475, 0.937], ["O", 0.2665, 0.6147, 0.108], ["Ba", 0.8669, 0.9387, 0.0074], ["O", 0.0793, 0.5952, 0.5376], ["Al", 0.0886, 0.9239, 0.2054], ["Al", 0.8537, 0.9819, 0.5851], ["O", 0.3349, 0.7063, 0.5276], ["Ba", 0.6928, 0.5594, 0.6616], ["Ba", 0.1551, 0.473, 0.9152], ["O", 0.7674, 0.4795, 0.8407], ["O", 0.3058, 0.5069, 0.5397], ["Al", 0.407, 0.4936, 0.8089], ["O", 0.7562, 0.319, 0.5306], ["Al", 0.2671, 0.0315, 0.6797], ["Al", 0.3372, 0.6184, 0.6578], ["O", 0.6199, 0.17, 0.6477], ["Al", 0.2646, 0.509, 0.2124], ["O", 0.0114, 0.049, 0.8789], ["Al", 0.5591, 0.7304, 0.4105], ["O", 0.8485, 0.3617, 0.0741], ["O", 0.1212, 0.0208, 0.6695], ["O", 0.7158, 0.6054, 0.1443], ["O", 0.6158, 0.7648, 0.2819], ["Al", 0.2085, 0.0798, 0.2705], ["O", 0.334, 0.756, 0.7148], ["O", 0.6839, 0.0445, 0.9632], ["Ba", 0.4086, 0.2462, 0.1343], ["O", 0.4799, 0.9318, 0.0176], ["O", 0.3164, 0.9529, 0.5689], ["O", 0.32, 0.1643, 0.7017], ["O", 0.7639, 0.3558, 0.3103], ["Ba", 0.2796, 0.0108, 0.0031], ["O", 0.1196, 0.0595, 0.1512], ["O", 0.7185, 0.9381, 0.5614], ["Al", 0.848, 0.7835, 0.7411], ["O", 0.3985, 0.472, 0.1678], ["O", 0.6518, 0.7217, 0.5187], ["Al", 0.3295, 0.2369, 0.835], ["O", 0.695, 0.1432, 0.3669], ["O", 0.9098, 0.915, 0.707], ["O", 0.3032, 0.959, 0.8001], ["Ba", 0.0441, 0.2209, 0.719], ["O", 0.5489, 0.3199, 0.4142], ["Ba", 0.5417, 0.0513, 0.487], ["Ba", 0.5337, 0.0497, 0.8081], ["O", 0.1807, 0.3984, 0.1946]]}, "run_times": ["r²SCAN and HSE06 on the channel's crystal in our DFT code (8 atoms): 26 s on 16 vCPUs (Intel Xeon).", "melt and quench of the insulator on the channel with PET-MAD, 10 runs (219 atoms): 889 to 1,910 s each on 16 vCPUs (AMD EPYC, Intel Xeon).", "r²SCAN relaxation of the stack in our DFT code, 10 runs (219 atoms): 110 to 265 s each on 16 vCPUs (AMD EPYC, Intel Xeon).", "melt, quench and vibrations of the glass with PET-MAD, on its energy's gradient, 6 runs (108 atoms): 2,644 to 2,872 s each on 4 vCPUs (AMD EPYC, Intel Xeon).", "r²SCAN relaxation of the glass in our DFT code, 6 runs (108 atoms): 185 to 765 s each on 16 vCPUs (AMD EPYC, Intel Xeon).", "levels of the glass in our DFT code, once with HSE06 and twice with dielectric-dependent PBE0, 6 runs (108 atoms): 205 to 358 s each on 16 vCPUs (AMD EPYC, Intel Xeon)."]}